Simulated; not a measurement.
{"formula": "Ca10V6O25", "space_group": "P-6", "property": "Pockels effect", "method": {"name": "r²SCAN perturbation theory for χ⁽²⁾, the Raman tensors, the Born charges and the vibrations at Γ, in a clamped cell at 0 K and at low optical frequency", "program": "The DFT code, with our own scripts for combining those by Veithen, Gonze and Ghosez's formula", "known_error": "In our tests on ten bulk crystals with gaps over 1.5 eV in r²SCAN, a main entry was typically 16% from the measured one and 0.6 to 1.3 times it, but three or four times off against films of AlN and GaN, and other entries were rougher."}, "notes": ["r is in Voigt's notation, with x along a and z along c. Symmetry gives the entries that aren't listed, and all change sign in the inverted crystal.", "Each largest value is over all polarisations of the light and directions of the field. The field's sense, which isn't given, is the one that makes r positive, and its parts' signs follow that.", "A field E changes the refractive index n by −n³rE/2.", "The remaining notes are on the crystal's structure and ground state.", "In our tests on thirteen oxides of pentavalent V, the gap in r²SCAN was from 13% narrower than the measured one to 30% wider, and more often wider."], "caution": "The crystal's structure or ground state is in some doubt; see the notes after the results.", "values": {"largest_r_pm_per_V": 2.26, "largest_n3r_pm_per_V": 14.0, "largest_n3r_over_the_permittivity_along_the_field_pm_per_V": 1.22, "of_the_largest_r": {"light_polarised": "along a", "field": "at θ = 90° from z and φ = 31° from x", "electrons_part_pm_per_V": 0.54, "ions_part_pm_per_V": 1.72, "clamped_permittivity_along_the_field": 11.5, "vibrations_that_give_most": [{"frequency_cm-1": 84, "part_pm_per_V": 0.67, "kinetic_energy": "45% on Ca, 41% on O and 14% on V"}, {"frequency_cm-1": 163, "part_pm_per_V": 0.31, "kinetic_energy": "44% on Ca, 40% on O and 15% on V"}, {"frequency_cm-1": 116, "part_pm_per_V": 0.31, "kinetic_energy": "48% on Ca, 35% on O and 18% on V"}]}, "r_pm_per_V": {"r11": 1.93, "r22": -1.17}, "electrons_parts_pm_per_V": {"r11": 0.47, "r22": -0.26}, "ions_parts_pm_per_V": {"r11": 1.46, "r22": -0.91}, "refractive_indices_for_light_polarised": {"across c": 1.839, "along c": 1.823}}, "structure": {"cell": {"a": 9.944, "c": 6.86}, "sites": [["Ca", "2g", 0, 0, 0.2448], ["Ca", "2h", "1/3", "2/3", 0.2512], ["Ca", "3j", 0.4591, 0.1013, 0], ["Ca", "3k", 0.3834, 0.3233, 0.5], ["V", "3j", 0.0862, 0.72, 0], ["V", "3k", 0.0264, 0.3044, 0.5], ["O", "1e", "2/3", "1/3", 0], ["O", "3j", 0.0241, 0.8504, 0], ["O", "3j", 0.19, 0.4749, 0], ["O", "3k", 0.076, 0.8802, 0.5], ["O", "3k", 0.1582, 0.4981, 0.5], ["O", "6l", 0.0215, 0.6002, 0.1979], ["O", "6l", 0.3436, 0.097, 0.3069]], "relaxed_in": "r²SCAN", "starting_structure": "a calculated one from the Materials Project"}, "ground_state": {"method": "r²SCAN", "program": "dft", "energy_above_hull_meV_per_atom": 0, "magnetic_order": "none"}, "notes_on_the_results": {"notes": ["The electrons' response keeps r²SCAN's own gap, which is about 2.7 eV on its k-mesh, though a mesh can miss the band edges. The cell is clamped, as above its acoustic resonances, so the part that a piezoelectric strain adds is left out.", "The product n³r is largest for about the same light and field as r.", "The ratio of n³r to the clamped permittivity along the field is largest for about the same light and field as r.", "The remaining notes are on the crystal's structure and ground state.", "The crystal's relaxation began in space group P3 with 41 atoms in the primitive cell, and ended within 0.03 Å of the higher symmetry of space group P-6.", "Learned potentials relaxed some other structures of this formula and put them higher, and DFT didn't calculate them, so one may still be lower."]}, "run_times": {"this_property": ["r²SCAN DFPT Raman tensors and χ⁽²⁾ with their ground state (41 atoms, 36 k-points, further k-points of its own for the field's response): 1.8 min on 16 vCPUs (AMD EPYC).", "r²SCAN DFPT Γ-point phonons, permittivity and Born charges with their ground state (41 atoms, 36 k-points, further k-points of its own for the field's response): 10 s on one H100 GPU.", "Together these used 29 vCPU-minutes and 10 s of an H100."]}}